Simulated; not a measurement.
{"material": "amorphous SiO₂/largely crystalline HfO₂ with an oxide layer of 75% Y and 25% W", "family": "dipole layers between amorphous silica and largely crystalline hafnia", "design": {"dopant": "Y", "codopant": "W", "share": 25}, "added_cations_1e14_per_cm2": {"W": 1.81, "Y": 5.44}, "method": "Learned potentials made this structure. NEP89 quenched the two films, and PET-MAD relaxed them, and then, with every mass set to 25 u, melted the middle of the stack at 5000 K, held it at 3200 K for 4.5 ps, cooled it to 1400 K in 9 ps and then to 100 K, and relaxed it. r²SCAN at 500 eV (PAW, Γ point, dipole correction) then relaxed it for up to 12 steps, towards 0.12 eV/Å. Atoms tagged 0 stayed where the potentials put them, and those tagged 2 moved as one body. The undoped stacks' and crystalline oxides' values were calculated beforehand in the DFT code, with the same PAW files. A threshold shift is the vacuum step of a blank, which is the same stack with a layer of HfO₂, less this stack's.", "check_against_measurements": "This method missed its check: for six elements, differences between mean shifts were 0.32 V off, where 0.25 was allowed and predicting no change gives 0.44. That supports a large change's direction, and not its size. The other quantities are unchecked. No measured shift was compared for W. Measured with Y alone, in other stacks: −0.14 V for 0.1 nm of its oxide, and −0.22 V for 0.7 nm (Zheng et al., IEEE Transactions on Electron Devices, 2022).", "limits": "There is no silicon channel, gate metal or fixed charge, and the layer was put at the interface by hand. The potentials have no explicit long-range electrostatics. PET-MAD's energies favour large dipoles more than r²SCAN's do, so it probably exaggerates differences between layers. The slab's free faces can set its gap. The melt's height is fixed by an assumed volume for each oxide, which the added thickness mostly repeats.", "note": "This is one small glass. Its step scatters from glass to glass by 0.6 to 1.2 V, depending on the layer, so only the mean of many is a prediction. A state's shares are as the DFT code divides it among the atoms, and another division would give other shares.", "zero_of_the_shifts": "The blank only adds HfO₂ to HfO₂, which should shift nothing, yet its vacuum step lies 0.26 ± 0.05 V from that of the stack with no layer, for an unknown cause. So the zero of these shifts is unsure by about that much, and those from the blank were mostly more negative than the measured ones.", "threshold_shift_of_all_cells_V": {"mean": -0.401, "standard_error": 0.072, "cells": 128, "mean_from_the_stack_with_no_layer": -0.137}, "r2SCAN": {"vacuum_step_hafnia_less_silica_eV": -1.157, "slab_gap_eV": 3.427, "highest_filled_state_shares": {"O": 0.95, "Si": 0.0, "Hf": 0.05, "Y": 0.0, "W": 0.0}, "lowest_empty_state_shares": {"O": 0.38, "Si": 0.0, "Hf": 0.06, "Y": 0.01, "W": 0.56}, "threshold_shift_V": -0.482, "largest_force_left_eV_per_angstrom": 0.115, "dopants": {"W": {"effective_coordination_number": 4.31, "oxygen_bond_angstrom": 1.818, "share_of_its_oxygens_on_Si": 0.11, "share_of_its_oxygens_on_Hf": 0.44}, "Y": {"effective_coordination_number": 4.72, "oxygen_bond_angstrom": 2.229, "share_of_its_oxygens_on_Si": 0.32, "share_of_its_oxygens_on_Hf": 0.61}}, "Si_O_Si_bridges": 42, "oxygens_on_one_Si": 12, "O_O_bonds": 0}, "HSE06_on_that_structure": {"vacuum_step_hafnia_less_silica_eV": -1.266, "slab_gap_eV": 4.555}, "structure_from_the_learned_potentials": {"cell_angstrom": [10.5, 10.5, 30.0], "elements": "O O Si O Si O Si O O O O Si O Si O O Si O O O O O O Si O O O O Si O O O Si Si Si O O Si O O Si O Si O O Si Si O O Si O Si Si O Si Si O O O O O O O O O O O Si O O Si Si O O Hf Hf O O O Hf Hf O O O O Hf Hf O Hf O Hf Hf O O O O O O O Hf Hf O O O O O O O O O Hf Hf O O O Hf Hf O O Hf O Hf O O O O Hf O Hf Hf O Hf Hf O O O O O Hf O Hf O O O Y O O O O O O Y O O W Y W O O O Y O Y O Y O O", "tags": "00001100111011010101000000110000100001011011001110101111010001100100101011122122111212212221211121221111211112211212122221222111222112221212122111111111111111111111111", "positions_angstrom": [[2.664, 7.051, 7.662], [5.564, 3.476, 8.133], [6.219, 0.589, 7.163], [2.446, 10.055, 9.073], [4.045, 3.672, 12.199], [8.149, 9.874, 10.28], [6.163, 3.412, 6.633], [1.375, 8.033, 5.629], [3.017, 7.752, 12.339], [5.036, 4.788, 12.866], [2.144, 5.693, 10.789], [8.824, 4.387, 7.451], [4.122, 2.269, 12.967], [5.724, 10.136, 12.0], [7.292, 1.156, 8.275], [10.409, 5.391, 12.009], [5.41, 6.345, 6.139], [3.935, 7.204, 10.009], [6.736, 7.254, 5.83], [0.115, 10.109, 10.383], [0.376, 8.959, 7.881], [8.032, 5.595, 8.131], [9.531, 3.603, 8.691], [0.558, 3.048, 8.713], [3.46, 4.846, 8.712], [6.916, 9.828, 6.429], [4.322, 10.165, 12.813], [5.767, 0.266, 10.479], [0.179, 8.973, 6.282], [4.008, 6.889, 5.445], [3.392, 2.081, 8.733], [5.607, 4.732, 5.815], [1.196, 4.56, 11.382], [7.649, 8.38, 6.621], [3.836, 6.4, 8.589], [9.908, 4.815, 6.31], [5.872, 1.86, 6.166], [9.374, 9.701, 11.367], [5.21, 6.528, 7.738], [9.046, 6.71, 10.202], [7.964, 1.542, 12.458], [7.77, 8.082, 8.231], [2.542, 7.237, 10.908], [6.493, 6.44, 10.05], [9.162, 8.438, 5.983], [3.307, 0.58, 8.111], [7.778, 6.759, 9.187], [9.095, 0.352, 12.505], [8.153, 2.842, 13.344], [0.934, 4.253, 6.205], [2.303, 3.858, 12.438], [4.21, 3.451, 8.997], [7.255, 0.686, 9.876], [2.534, 8.977, 18.12], [1.03, 9.321, 9.315], [1.721, 6.961, 15.387], [0.987, 2.714, 5.583], [4.42, 3.522, 10.626], [1.383, 4.032, 7.734], [1.86, 5.415, 5.572], [4.829, 0.07, 7.859], [0.96, 3.355, 10.283], [7.765, 1.891, 10.856], [2.594, 0.757, 6.656], [7.766, 3.491, 6.651], [6.545, 0.774, 12.947], [0.278, 0.039, 5.776], [2.464, 6.873, 6.042], [3.243, 7.091, 15.853], [0.528, 1.597, 7.965], [9.222, 6.604, 11.809], [1.073, 1.298, 6.435], [6.323, 5.194, 19.712], [6.385, 1.918, 15.585], [8.052, 4.733, 20.598], [2.515, 8.701, 24.134], [1.044, 8.704, 22.741], [6.924, 2.011, 17.914], [9.015, 8.712, 22.533], [2.517, 1.699, 24.133], [6.997, 6.14, 17.904], [8.034, 0.212, 20.124], [7.441, 7.841, 19.957], [1.369, 10.452, 24.555], [5.294, 10.475, 20.863], [2.516, 5.197, 24.131], [10.433, 3.45, 23.018], [10.428, 10.317, 20.91], [7.77, 5.202, 24.118], [3.814, 6.95, 24.504], [5.179, 6.951, 23.028], [3.338, 2.103, 20.507], [3.813, 10.45, 24.509], [2.483, 3.859, 20.266], [8.019, 7.442, 16.899], [10.168, 8.86, 18.666], [9.016, 1.701, 22.536], [4.473, 1.949, 18.869], [1.048, 5.2, 22.735], [5.177, 10.451, 23.031], [4.2, 5.191, 20.184], [0.236, 1.306, 18.784], [4.199, 5.11, 18.146], [2.562, 6.449, 19.55], [3.761, 8.705, 22.548], [1.467, 5.453, 14.743], [9.112, 5.034, 15.582], [5.026, 3.301, 20.956], [6.501, 4.918, 16.408], [6.291, 8.702, 22.735], [5.18, 3.45, 23.028], [4.841, 1.064, 14.503], [7.727, 2.805, 20.32], [6.293, 1.699, 22.741], [8.764, 5.405, 18.932], [10.434, 6.952, 23.017], [1.264, 10.143, 19.157], [9.066, 6.954, 24.486], [6.623, 10.449, 24.553], [7.768, 8.703, 24.12], [9.019, 5.203, 22.533], [3.397, 7.207, 17.863], [1.369, 3.451, 24.555], [9.064, 10.454, 24.496], [3.765, 1.698, 22.547], [10.101, 3.586, 20.851], [9.494, 1.622, 20.31], [10.185, 6.977, 20.883], [7.771, 1.7, 24.124], [10.431, 10.454, 23.021], [3.813, 3.447, 24.504], [5.68, 8.64, 19.98], [6.324, 1.408, 19.778], [6.293, 5.202, 22.734], [6.624, 3.455, 24.549], [1.372, 6.949, 24.549], [4.912, 7.035, 20.912], [9.064, 3.453, 24.489], [9.167, 8.668, 20.401], [3.765, 5.197, 22.548], [2.44, 9.481, 13.492], [1.047, 1.702, 22.739], [6.625, 6.953, 24.548], [5.32, 7.576, 18.258], [5.032, 3.32, 17.104], [1.404, 0.406, 12.868], [8.467, 10.373, 16.433], [2.507, 0.349, 20.425], [5.699, 10.041, 15.706], [0.448, 3.003, 15.28], [0.712, 6.732, 16.68], [0.742, 5.242, 19.735], [7.93, 6.112, 12.703], [9.57, 8.227, 12.121], [6.832, 0.44, 16.793], [2.029, 2.104, 14.062], [0.276, 4.618, 15.983], [0.621, 4.301, 17.689], [3.02, 0.206, 14.93], [1.137, 8.271, 14.642], [5.621, 6.761, 11.845], [3.811, 2.562, 15.51], [9.727, 8.471, 16.571], [6.342, 8.692, 12.142], [7.341, 4.555, 14.272], [1.369, 7.988, 10.152], [6.192, 10.163, 18.375]]}, "structure_after_r2SCAN": {"cell_angstrom": [10.5, 10.5, 30.0], "elements": "O O Si O Si O Si O O O O Si O Si O O Si O O O O O O Si O O O O Si O O O Si Si Si O O Si O O Si O Si O O Si Si O O Si O Si Si O Si Si O O O O O O O O O O O Si O O Si Si O O Hf Hf O O O Hf Hf O O O O Hf Hf O Hf O Hf Hf O O O O O O O Hf Hf O O O O O O O O O Hf Hf O O O Hf Hf O O Hf O Hf O O O O Hf O Hf Hf O Hf Hf O O O O O Hf O Hf O O O Y O O O O O O Y O O W Y W O O O Y O Y O Y O O", "tags": "00001100111011010101000000110000100001011011001110101111010001100100101011122122111212212221211121221111211112211212122221222111222112221212122111111111111111111111111", "positions_angstrom": [[2.664, 7.051, 7.662], [5.564, 3.476, 8.133], [6.219, 0.589, 7.163], [2.446, 10.055, 9.073], [4.067, 3.713, 12.154], [8.206, 9.831, 10.242], [6.163, 3.412, 6.633], [1.375, 8.033, 5.629], [3.078, 7.826, 12.312], [5.022, 4.834, 12.826], [2.213, 5.713, 10.838], [8.824, 4.387, 7.451], [4.165, 2.283, 12.856], [5.855, 10.169, 12.012], [7.292, 1.156, 8.275], [10.442, 5.379, 11.971], [5.41, 6.345, 6.139], [3.963, 7.222, 9.989], [6.736, 7.254, 5.83], [0.162, 10.087, 10.383], [0.376, 8.959, 7.881], [8.032, 5.595, 8.131], [9.531, 3.603, 8.691], [0.558, 3.048, 8.713], [3.46, 4.846, 8.712], [6.916, 9.828, 6.429], [4.463, 10.218, 12.825], [5.853, 0.264, 10.48], [0.179, 8.973, 6.282], [4.008, 6.889, 5.445], [3.392, 2.081, 8.733], [5.607, 4.732, 5.815], [1.239, 4.571, 11.362], [7.649, 8.38, 6.621], [3.836, 6.4, 8.589], [9.908, 4.815, 6.31], [5.872, 1.86, 6.166], [9.418, 9.65, 11.336], [5.21, 6.528, 7.738], [9.091, 6.688, 10.15], [8.125, 1.534, 12.402], [7.77, 8.082, 8.231], [2.59, 7.263, 10.905], [6.519, 6.479, 10.063], [9.162, 8.438, 5.983], [3.307, 0.58, 8.111], [7.793, 6.762, 9.178], [9.174, 0.276, 12.494], [8.45, 2.829, 13.241], [0.934, 4.253, 6.205], [2.335, 3.86, 12.412], [4.21, 3.451, 8.997], [7.33, 0.659, 9.853], [2.836, 9.366, 17.784], [1.05, 9.296, 9.305], [1.83, 7.117, 15.26], [0.987, 2.714, 5.583], [4.464, 3.544, 10.598], [1.383, 4.032, 7.734], [1.86, 5.415, 5.572], [4.829, 0.07, 7.859], [0.998, 3.373, 10.265], [7.918, 1.851, 10.8], [2.594, 0.757, 6.656], [7.766, 3.491, 6.651], [6.669, 0.853, 12.898], [0.278, 0.039, 5.776], [2.464, 6.873, 6.042], [3.377, 7.36, 15.578], [0.528, 1.597, 7.965], [9.261, 6.572, 11.751], [1.073, 1.298, 6.435], [6.646, 5.615, 19.406], [6.522, 2.311, 15.314], [8.399, 5.2, 20.266], [2.895, 9.138, 23.797], [1.424, 9.142, 22.404], [7.283, 2.441, 17.608], [9.395, 9.15, 22.196], [2.897, 2.137, 23.796], [7.26, 6.511, 17.572], [8.388, 0.679, 19.84], [7.773, 8.294, 19.624], [1.749, 10.89, 24.218], [5.647, 10.92, 20.548], [2.896, 5.635, 23.794], [10.812, 3.888, 22.681], [10.794, 10.754, 20.566], [8.149, 5.64, 23.781], [4.194, 7.387, 24.167], [5.559, 7.389, 22.691], [3.686, 2.52, 20.198], [4.193, 10.888, 24.172], [2.847, 4.282, 19.975], [8.264, 7.786, 16.536], [10.482, 9.286, 18.336], [9.396, 2.139, 22.199], [4.819, 2.334, 18.562], [1.428, 5.637, 22.398], [5.557, 10.889, 22.694], [4.552, 5.625, 19.895], [0.554, 1.719, 18.422], [4.469, 5.521, 17.853], [2.922, 6.899, 19.287], [4.141, 9.143, 22.211], [1.575, 5.626, 14.606], [9.262, 5.136, 15.522], [5.418, 3.687, 20.609], [6.674, 5.235, 16.152], [6.671, 9.14, 22.398], [5.56, 3.888, 22.691], [4.94, 1.233, 14.427], [8.111, 3.273, 19.972], [6.673, 2.137, 22.404], [9.057, 5.848, 18.589], [10.814, 7.389, 22.68], [1.582, 10.577, 18.809], [9.446, 7.392, 24.149], [7.003, 10.887, 24.216], [8.148, 9.14, 23.783], [9.399, 5.641, 22.196], [3.697, 7.607, 17.569], [1.749, 3.889, 24.218], [9.444, 10.892, 24.16], [4.145, 2.136, 22.21], [10.48, 4.022, 20.53], [9.856, 2.079, 19.975], [10.522, 7.416, 20.547], [8.151, 2.138, 23.787], [10.811, 10.892, 22.684], [4.193, 3.884, 24.167], [6.007, 9.073, 19.659], [6.684, 1.883, 19.508], [6.673, 5.64, 22.397], [7.004, 3.892, 24.212], [1.751, 7.386, 24.212], [5.29, 7.458, 20.598], [9.444, 3.89, 24.152], [9.5, 9.116, 20.076], [4.145, 5.635, 22.211], [2.596, 9.561, 13.471], [1.427, 2.14, 22.402], [7.005, 7.391, 24.211], [5.622, 7.995, 17.939], [5.172, 3.685, 16.827], [1.538, 0.442, 12.806], [8.769, 10.767, 16.155], [2.838, 0.787, 20.059], [5.986, 10.369, 15.582], [0.584, 3.148, 15.204], [0.908, 6.903, 16.606], [1.103, 5.697, 19.442], [7.97, 6.083, 12.636], [9.616, 8.178, 12.07], [7.153, 0.862, 16.552], [2.097, 2.145, 14.011], [0.446, 4.769, 15.89], [0.876, 4.472, 17.573], [3.141, 0.323, 14.899], [1.17, 8.42, 14.55], [5.71, 6.788, 11.888], [3.887, 2.726, 15.388], [9.981, 8.809, 16.278], [6.463, 8.723, 12.177], [7.538, 4.494, 14.212], [1.398, 7.951, 10.115], [6.566, 10.586, 18.125]]}, "run_times": ["melt and quench of 2 cells with the learned potential PET-MAD, 64 runs (167 atoms): 2,083 to 6,681 s each on 4 vCPUs (AMD EPYC, Intel Xeon).", "r²SCAN relaxation, 128 runs (167 atoms): 107 to 625 s each on 16 vCPUs (AMD EPYC, Intel Xeon).", "HSE06 single point, 4 runs (167 atoms): 434 to 575 s each on 16 vCPUs (AMD EPYC)."]}